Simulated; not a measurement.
{"formula": "C8H4O4Sn", "space_group": "C2", "property": "Seebeck coefficient against doping and temperature", "of": {"carriers": "holes"}, "method": {"name": "Boltzmann equation at a constant relaxation time, on HSE06's bands with spin–orbit coupling, as our own script fitted them to its levels and r²SCAN's", "program": "The DFT code and BoltzTraP2 26.3.1", "known_error": "In our only tests with gaps over 1 eV in r²SCAN, on three oxides and TiCoSb, whose gaps reach 2.2 eV, it fell short of all 14 measured coefficients, typically by a third. Our checks add no k-points between the lines that a note describes, so a value can occasionally be off by several times what they show, above all where many bands cross near an edge, as in a supercell."}, "notes": ["Each mass is that of one parabolic band with as many holes and the same conductivity or Seebeck coefficient.", "While one sign of carrier conducts, the coefficient depends on how the relaxation time changes with energy, and not on its length. The second set of values has scattering in proportion to the density of states, which in doped crystals missed measurements by more, nearly always falling short, and sometimes had the wrong sign.", "The highest power factor is sought among the dopings of 10¹⁷ to 10²¹ per cm³ that give the coefficient the carriers' own sign, and leave the Fermi level within 0.5 eV of the gap.", "Doping only moves the Fermi level in the static crystal's bands, which is crude at 10²¹ per cm³. Phonon drag and polarons are left out, and whether the crystal can be so doped or so heated isn't calculated.", "The remaining notes are on the crystal's structure and ground state.", "The gap in r²SCAN+rVV10 is typically 20 to 30% too narrow, by our tests."], "caution": "Some of these results are doubtful; see the notes after them.", "values": {"net_doping_per_cm3": [1e+18, 1e+19, 1e+20, 1e+21], "seebeck_coefficient_microvolt_per_K": {"300 K": [725, 527, 328, 124], "600 K": [756, 557, 358, 150], "900 K": [764, 566, 366, 156]}, "seebeck_coefficient_with_scattering_by_density_of_states_microvolt_per_K": {"300 K": [755, 557, 358, 161], "600 K": [799, 600, 401, 194], "900 K": [806, 607, 408, 198]}, "seebeck_coefficient_by_axis_microvolt_per_K": {"best conducting": {"300 K": [737, 538, 340, 140], "600 K": [769, 570, 371, 162], "900 K": [775, 576, 377, 166]}, "second": {"300 K": [714, 515, 316, 106], "600 K": [739, 540, 341, 132], "900 K": [749, 550, 351, 141]}, "third": {"300 K": [null, null, null, null], "600 K": [null, null, null, null], "900 K": [null, null, null, null]}}, "conductivity_over_relaxation_time_1e18_per_ohm_m_s": {"300 K": [0.0056, 0.056, 0.56, 5.4], "600 K": [0.0053, 0.053, 0.53, 5.1], "900 K": [0.0049, 0.049, 0.49, 4.7]}, "conductivity_over_relaxation_time_by_axis_1e18_per_ohm_m_s": {"best conducting": {"300 K": [0.0085, 0.085, 0.85, 8.8], "600 K": [0.0089, 0.089, 0.89, 9.1], "900 K": [0.0087, 0.087, 0.87, 8.7]}, "second": {"300 K": [0.0082, 0.082, 0.82, 7.5], "600 K": [0.0069, 0.069, 0.68, 6.2], "900 K": [0.0059, 0.059, 0.59, 5.3]}, "third": {"300 K": [null, null, null, null], "600 K": [null, null, null, null], "900 K": [null, null, null, null]}}, "fermi_level_below_the_valence_band_top_eV": {"300 K": [-0.17, -0.11, -0.05, 0.03], "600 K": [-0.37, -0.25, -0.13, 0.02], "900 K": [-0.57, -0.39, -0.21, -0.01]}, "conductivity_mass_in_electron_masses": {"300 K": [5.1, 5.1, 5.1, 5.2], "600 K": [5.4, 5.4, 5.4, 5.5], "900 K": [5.8, 5.8, 5.8, 6.0]}, "seebeck_mass_in_electron_masses": {"300 K": [6.0, 6.0, 5.9, 4.7], "600 K": [3.8, 3.8, 3.7, 3.0], "900 K": [2.7, 2.7, 2.7, 2.2]}, "highest_power_factor_over_relaxation_time_1e10_W_per_m_K2_s": {"300 K": 9.6, "600 K": 12, "900 K": 12}, "doping_at_that_power_factor_per_cm3": {"300 K": 5e+20, "600 K": 7e+20, "900 K": 7e+20}, "seebeck_coefficient_at_that_power_factor_microvolt_per_K": {"300 K": 180, "600 K": 190, "900 K": 197}, "gap_of_these_bands_eV": 3.42}, "structure": {"cell": {"a": 14.114, "b": 4.783, "c": 12.671, "beta": 118.56}, "sites": [["Sn", "4c", 0.1362, -0.0147, 0.045], ["H", "4c", 0.0849, 0.0389, 0.6417], ["H", "4c", 0.0999, 0.2273, 0.473], ["H", "4c", 0.2079, 0.6442, 0.296], ["H", "4c", 0.247, 0.0349, 0.4395], ["C", "4c", 0.0199, 0.3993, 0.1557], ["C", "4c", 0.02, 0.9506, 0.6536], ["C", "4c", 0.0401, 0.6277, 0.244], ["C", "4c", 0.0428, 0.739, 0.7377], ["C", "4c", 0.0839, 0.057, 0.4101], ["C", "4c", 0.1445, 0.7332, 0.3102], ["C", "4c", 0.1572, 0.6424, 0.8043], ["C", "4c", 0.1663, 0.9492, 0.3916], ["O", "4c", 0.0736, 0.2927, 0.8946], ["O", "4c", 0.0969, 0.3326, 0.1366], ["O", "4c", 0.1935, 0.4832, 0.7549], ["O", "4c", 0.2189, 0.742, 0.9101]], "relaxed_in": "r²SCAN+rVV10", "starting_structure": "a measured one from the Crystallography Open Database"}, "ground_state": {"method": "r²SCAN+rVV10", "program": "dft", "energy_above_hull_meV_per_atom": 233, "magnetic_order": "none"}, "notes_on_the_results": {"notes": ["The holes are so heavy that they may hop rather than move in bands, which the calculation assumes.", "The bands are r²SCAN's, corrected by a fit to HSE06's own levels at 36 k-points. Near the edges the fit misses a point that is left out of it by about 1 meV, on average.", "The bands have a gap of 3.42 eV, against a gap of 2.64 eV in r²SCAN with spin–orbit coupling.", "Within 0.3 eV of their top, the valence bands have maxima at a point near k = (0.01, 0.39, −0.06) (2 valleys). Here k is in the reciprocal axes of the conventional cell. Valleys with a barrier of under 15 meV between them count as one. Where two bands cross, the interpolation can make the crossing look like a valley.", "The sums count the calculated bands' states within 1.2 eV of the band edges, with BoltzTraP2's limit on the Fermi function's argument (fd._FD_XMAX) set to 60. For the second set, our script finds the mean squared velocity at each energy in bins of 0.005 meV, on up to eight randomly shifted k-meshes.", "BoltzTraP2 interpolated the bands from 1,337 k-points that symmetry leaves distinct, and misses further points near the edges by about 1 meV. The crystal's lattice planes lie up to 11.1 Å apart, so each k-point near a band edge was put on a line of 16 across the zone, at right angles to those planes. As a check, the sums were repeated with lines of half as many, and with a Fourier series that is smoother from one line to the next, each time with other random shifts. That changes the given tables of Seebeck coefficients and conductivities by 2% or less, with a coefficient's size taken as at least 86 μV/K and at most 500. The values along an axis are null wherever it conducts under 2% as well as the best, since the fit's errors of a few meV can exceed the bands' own dispersion along it.", "The values without an axis are for grains of all orientations side by side. In so low a symmetry the axes are the conductivity's principal ones, which are found anew at each doping and temperature. It can conduct under 5% as well along the third as it does at best, so the coefficient there is of little use."]}, "run_times": {"this_property": ["r²SCAN single point (34 atoms, 30 k-points): 20 s on 4 vCPUs (AMD EPYC).", "r²SCAN single point (34 atoms, 108 k-points): 15 s on 16 vCPUs (AMD EPYC).", "r²SCAN single point with band energies, 3 runs (34 atoms, 30 k-points): from 12 s (bands at 15 k-points) to 20 s (bands at 65 k-points) on 16 vCPUs (AMD EPYC), summing to 47 s.", "r²SCAN+SOC single point with band energies, 5 runs (34 atoms, 30 k-points): from 19 s (bands at 6 k-points) to 1.9 min (bands at 73 k-points) on 16 vCPUs, summing to 5.3 min.", "Gaussian-process model of a hybrid's correction to the bands, 3 runs: 2 s each on 4 vCPUs (AMD EPYC), summing to 6 s.", "HSE06+SOC single point with band energies, 3 runs (34 atoms, 15 k-points, light settings): from 2.6 min (bands at 12 k-points) to 3.5 min (bands at 9 k-points) on 32 vCPUs (Intel Xeon), summing to 9.2 min.", "r²SCAN+SOC single point with band energies, 12 runs (34 atoms, 30 k-points, bands at 99 k-points): 2.2 to 5.2 min each on 16 vCPUs (Intel Xeon), summing to 43 min.", "BoltzTraP2, band interpolation and Boltzmann transport, 3 runs (34 atoms, 20 bands): from 25 s (677 irreducible k-points) to 39 s (1,337 irreducible k-points) on 4 vCPUs (AMD EPYC), summing to 1.7 min.", "BoltzTraP2, band interpolation and search for valleys (34 atoms, 20 bands, 155 irreducible k-points): 4 s on 4 vCPUs (AMD EPYC).", "Together these used 18 vCPU-hours."]}}